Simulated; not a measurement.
{"formula": "Li2TaNbSe4", "space_group": "P-6m2", "property": "effective masses", "method": {"name": "r²SCAN without spin–orbit coupling or phonons, as the bare bands' conductivity masses, averaged over each edge's carriers at 300 K", "program": "The DFT code and BoltzTraP2 26.3.1", "known_error": "In our tests against HSE06 with spin–orbit coupling, r²SCAN's mean masses were 8% off for the electrons of 12 semiconductors and 13% off for the holes of nine, which were mostly too light."}, "notes": ["A carrier's mass is the harmonic mean over directions.", "The distance to the next band is the least at one k-point, among the states within 0.1 eV of the edge.", "Spin–orbit coupling on its heavy atoms can change the masses markedly.", "Coordinates of k are in the reciprocal axes of the conventional cell."], "structure": {"cell": {"a": 3.512, "c": 13.57}, "sites": [["Li", "2g", 0, 0, 0.2497], ["Ta", "1a", 0, 0, 0], ["Nb", "1b", 0, 0, 0.5], ["Se", "2h", "1/3", "2/3", 0.1219], ["Se", "2i", "2/3", "1/3", 0.3775]], "relaxed_in": "r²SCAN", "starting_structure": "a calculated one from the Open Quantum Materials Database"}, "values": {"electron_mass_mₑ": 0.59, "electron_masses_by_direction_mₑ": {"in the ab plane": 0.69, "along c": 0.46}, "electron_density_of_states_mass_mₑ": 1.9, "effective_density_of_conduction_states_at_300_K_per_cm3": 6.5e+19, "conduction_bottom_at": "near k = (0.18, 0.18, 0)", "distance_to_the_next_conduction_band_eV": 0.53, "hole_mass_mₑ": 0.7, "hole_masses_by_direction_mₑ": {"in the ab plane": 0.66, "along c": 0.79}, "hole_density_of_states_mass_mₑ": 0.68, "effective_density_of_valence_states_at_300_K_per_cm3": 1.4e+19, "valence_top_at": "Γ", "distance_to_the_next_valence_band_eV": 0.55}, "ground_state": {"method": "r²SCAN", "program": "dft", "energy_above_hull_meV_per_atom": 0, "magnetic_order": "none"}, "notes_on_the_results": {"notes": ["The remaining notes are on the crystal's structure and ground state.", "At its size, the gap in r²SCAN is typically 20 to 40% too narrow, by our tests, and can be under half the real one."]}, "run_times": {"this_property": ["r²SCAN single point with band energies, 3 runs (8 atoms, 243 k-points): from 9 s (bands at 1 k-point) to 27 s (bands at 175 k-points) on 4 vCPUs, summing to 48 s.", "r²SCAN single point with band energies, 3 runs (8 atoms, 243 k-points): from 9 s (bands at 235 k-points) to 17 s (bands at 320 k-points) on 16 vCPUs (AMD EPYC), summing to 36 s.", "BoltzTraP2, band interpolation and Boltzmann transport (8 atoms, 3 bands, 408 irreducible k-points): 5 s on 4 vCPUs (Intel Xeon).", "Together these used 13 vCPU-minutes."]}}